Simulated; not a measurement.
{"material": "amorphous Sb₅₂Ge₁₈Te₂₀Se₁₀", "family": "selector and phase-change alloys", "design": {"base": "Sb", "second": "Se", "second_percent": 10, "third": "Te", "third_percent": 20, "fourth": "Ge", "fourth_percent": 18}, "nominal_atomic_percent": {"Ge": 18.0, "Sb": 52.0, "Se": 10.0, "Te": 20.0}, "method": "One cell of this glass, which learned potentials quenched from the melt and DFT then relaxed. One cell's values scatter about the glass's. The melts were cooled under a load, which was chosen to bring six trial glasses near their measured densities. So fast a quench leaves more disorder than a real glass has, and the composition may really crystallise or unmix. The cells were relaxed in r²SCAN+rVV10 at one k-point, without spin, first by VASP and then more tightly by our DFT code, which moved this cell's atoms by up to 0.03 Å. The density, the neighbours, the spectrum and HSE06's levels are our DFT code's, of the cells as it left them. The moduli, the formation energy and any dielectric constant are VASP's, of the cells as VASP had left them. A cell counts as relaxed if no force is over 0.15 eV/Å. A learned potential proposes how the ions follow a strain or a field, and directions in which it slides are pinned. That can leave one cell's modulus a fifth too high. The moduli are Voigt's averages, an upper bound. Neighbours are counted within 0.4 Å of the sum of their covalent radii but not across four-membered rings, and their means are over the atoms. The mean bond length averages each kind of bond's median. The formation energy is from the elements' crystals and molecules, whose runs had their own cutoff and k-meshes, with no correction. The electrons' responses are plain r²SCAN's. The spectrum is our DFT code's, of independent electrons on a 2×2×2 mesh, with the empty bands raised by HSE06's shift. Tauc's line is fitted where α is 100,000 to 400,000 per cm. The index is at 1550 nm, from that spectrum alone. The index leaves out the defects' absorption, below the Tauc gap or under 0.25 eV in r²SCAN. A nearly gapless cell's index can be a fifth from the others'. In plain r²SCAN this cell's gap is 0.29 eV at Γ, but 0.16 eV on the spectrum's mesh, so a gap at Γ overstates its band gap.", "check_against_measurements": {"summary": "Against measurements on chalcogenide films and glasses, this method's mean error, and its root-mean-square error in a change, were: density 3% low and 4% (32 cases, and 1 with no value); Young's modulus 14% low and 20% (32 cases); index 7% high and 11% (18 cases); dielectric constant κ 4% high and 24% (8 cases, and 2 with no value); Tauc gap 22% low and 29% (27 cases). Over amorphous materials of all sorts, they were 1% high and 2% for 50 bond lengths, and 1% high and 13% for 53 coordination numbers. Between like materials the Tauc gap did no better than predicting no change. There were too few cases to judge dielectric constant κ. No formation energy or thermal conductivity was compared. The check didn't have our DFT code's relaxation, spectra and levels, so the errors with those are untested.", "properties": {"density": {"bar": "met", "least_change_taken_as_resolved": "10%"}, "Young's modulus": {"bar": "missed, with an error in a change of 20%, against a bar of 13% and 44% for predicting no change", "least_change_taken_as_resolved": "22%"}, "refractive index": {"bar": "missed, with an error in a change of 11%, against a bar of 3.5% and 22% for predicting no change", "least_change_taken_as_resolved": "13%"}, "mean bond length": {"bar": "missed, with an error in a change of 2.7% among films, against a bar of 2% and 22% for predicting no change", "least_change_taken_as_resolved": "4%"}, "mean coordination number": {"bar": "missed, with an error in a change of 13% (15% among films), against a bar of 10% and 69% for predicting no change", "least_change_taken_as_resolved": "17%"}}, "failed": {"Tauc gap, between like materials": "an error in a change of 29%, against a bar of 9% and 24% for predicting no change"}}, "atoms_in_the_cell": {"Ge": 18, "Sb": 52, "Se": 10, "Te": 20}, "density_g_per_cm3": 5.788, "youngs_modulus_gpa": null, "mean_coordination": 2.94, "mean_bond_length_angstrom": 2.751, "formation_energy_ev_per_atom": 0.036, "refractive_index": 5.293, "tauc_gap_ev": 0.432, "bulk_modulus_gpa": null, "shear_modulus_gpa": null, "hse06_gap_between_levels_at_gamma_ev": 0.444, "failures": ["It gave no response to a field. As VASP had left it, its gap in r²SCAN is under 0.25 eV on the spectrum's finer mesh, which is too narrow for a finite field, and its response is left out."], "structure_from_the_learned_potential": {"cubic_cell_side_angstrom": 14.519, "positions_angstrom": {"Ge": [[5.875, 7.994, 13.207], [1.881, 7.56, 8.494], [6.833, 9.888, 10.047], [10.986, 2.853, 0.349], [5.176, 11.349, 11.156], [12.667, 7.838, 3.005], [6.689, 9.707, 2.291], [12.321, 14.465, 12.418], [1.13, 2.023, 13.095], [9.818, 3.781, 2.367], [3.315, 3.629, 4.229], [4.774, 6.926, 4.252], [13.849, 3.344, 12.125], [0.779, 6.69, 5.289], [6.35, 7.634, 1.063], [14.284, 13.446, 3.602], [3.058, 5.737, 5.48], [9.269, 8.199, 4.125]], "Sb": [[14.472, 14.287, 14.103], [3.364, 12.249, 9.41], [8.411, 11.68, 4.94], [7.536, 3.149, 8.904], [7.51, 5.937, 9.981], [0.945, 2.436, 4.272], [2.229, 6.614, 12.756], [4.851, 11.473, 7.069], [9.449, 6.796, 8.042], [14.428, 9.724, 11.365], [4.573, 4.075, 1.914], [6.472, 13.496, 12.056], [12.303, 9.625, 6.92], [8.642, 14.018, 1.068], [5.37, 11.669, 1.078], [14.317, 11.564, 1.63], [10.243, 5.656, 12.085], [9.916, 0.905, 13.387], [12.841, 1.59, 10.4], [5.485, 9.421, 4.661], [12.457, 4.823, 13.834], [11.8, 12.075, 11.336], [0.72, 5.136, 10.784], [4.685, 0.291, 9.148], [6.409, 1.317, 0.647], [1.546, 3.134, 8.453], [10.701, 9.064, 9.316], [10.164, 3.302, 10.513], [3.509, 5.256, 8.068], [13.183, 7.158, 10.639], [0.662, 14.212, 9.872], [4.078, 10.024, 13.179], [12.596, 1.046, 4.267], [9.267, 10.344, 2.542], [0.685, 9.795, 5.316], [3.28, 12.827, 4.813], [4.918, 1.846, 5.409], [7.783, 11.832, 13.996], [7.391, 2.22, 12.531], [2.764, 0.796, 6.98], [8.456, 6.305, 2.317], [11.41, 4.69, 8.365], [11.743, 9.547, 13.872], [11.451, 7.252, 5.302], [9.385, 3.572, 6.64], [9.806, 0.079, 4.334], [3.905, 6.882, 1.749], [2.55, 8.746, 10.829], [7.844, 8.977, 6.197], [8.716, 11.054, 8.519], [10.176, 0.84, 7.141], [14.073, 3.858, 2.06]], "Se": [[13.963, 7.463, 8.146], [12.768, 1.087, 6.886], [2.726, 9.283, 6.995], [11.176, 7.629, 1.121], [12.765, 1.456, 1.307], [8.393, 2.15, 3.39], [5.58, 3.732, 7.07], [12.924, 10.184, 3.398], [11.873, 11.888, 0.424], [0.492, 12.5, 5.752]], "Te": [[2.545, 10.459, 3.119], [14.474, 8.808, 14.028], [6.671, 13.734, 7.361], [4.867, 5.651, 12.421], [13.253, 12.331, 8.924], [1.365, 12.685, 12.176], [8.162, 4.65, 13.755], [0.498, 6.741, 2.584], [1.997, 3.77, 0.319], [9.333, 13.135, 10.44], [11.706, 4.158, 4.114], [4.392, 14.369, 13.824], [2.9, 2.114, 11.132], [14.316, 4.358, 6.197], [6.666, 5.064, 4.099], [1.905, 0.099, 2.583], [10.949, 12.049, 6.112], [8.104, 8.697, 12.01], [5.86, 13.411, 3.351], [5.629, 7.862, 8.867]]}}, "structure_relaxed_by_dft": {"cubic_cell_side_angstrom": 14.659, "positions_angstrom": {"Ge": [[5.869, 8.047, 13.266], [1.694, 7.637, 7.871], [6.868, 9.961, 10.063], [11.156, 2.989, 0.41], [5.212, 11.485, 11.128], [12.826, 8.084, 3.221], [6.607, 9.778, 2.333], [12.434, 14.587, 12.543], [1.104, 2.119, 13.198], [10.027, 3.864, 2.49], [3.417, 3.496, 3.998], [4.919, 6.853, 4.178], [13.944, 3.431, 12.173], [1.13, 6.562, 5.583], [6.438, 7.701, 1.006], [14.346, 13.628, 3.479], [3.308, 5.508, 5.381], [9.342, 8.251, 4.126]], "Sb": [[14.642, 14.483, 14.2], [3.428, 12.584, 9.419], [8.352, 11.642, 5.091], [7.853, 3.23, 9.335], [7.655, 6.075, 10.214], [1.0, 2.409, 4.269], [2.261, 6.607, 12.663], [4.947, 11.731, 7.127], [9.578, 6.886, 8.23], [14.646, 9.72, 11.427], [4.409, 4.012, 1.53], [6.526, 13.563, 12.213], [12.435, 9.75, 7.064], [8.77, 14.018, 1.168], [5.278, 11.758, 1.055], [14.419, 11.636, 1.572], [10.099, 5.801, 12.481], [10.113, 0.89, 13.75], [12.949, 1.562, 10.515], [5.392, 9.381, 4.708], [12.578, 4.949, 13.93], [11.885, 12.16, 11.486], [0.715, 5.158, 10.708], [4.704, 0.505, 9.11], [6.533, 1.224, 0.804], [1.749, 3.066, 8.382], [10.756, 9.239, 9.414], [10.327, 3.452, 10.862], [3.868, 5.01, 7.937], [13.333, 7.206, 10.756], [0.607, 14.442, 9.975], [3.974, 10.0, 12.984], [12.748, 1.128, 4.353], [9.185, 10.443, 2.607], [0.574, 10.105, 5.317], [3.295, 12.957, 4.773], [5.061, 1.815, 5.253], [7.758, 11.904, 14.202], [7.599, 2.041, 12.809], [2.891, 0.805, 6.81], [8.537, 6.32, 2.358], [11.545, 4.801, 8.66], [11.904, 9.512, 14.046], [11.497, 7.417, 5.468], [9.539, 3.578, 6.949], [10.014, 0.12, 4.485], [4.024, 6.854, 1.681], [2.623, 8.712, 10.749], [7.789, 8.961, 6.17], [8.762, 11.193, 8.574], [10.418, 0.838, 7.302], [14.117, 4.022, 2.21]], "Se": [[13.877, 7.547, 8.227], [12.996, 1.045, 6.957], [2.233, 9.946, 7.358], [11.43, 7.703, 1.283], [12.985, 1.688, 1.338], [8.609, 2.178, 3.442], [5.813, 3.47, 7.134], [12.938, 10.464, 3.404], [11.924, 11.906, 0.314], [0.403, 12.717, 5.675]], "Te": [[2.453, 10.634, 3.114], [14.648, 8.886, 14.134], [6.78, 13.907, 7.603], [4.921, 5.659, 12.482], [13.318, 12.551, 9.076], [1.401, 12.95, 12.267], [8.116, 4.532, 14.077], [0.559, 6.951, 2.97], [1.808, 3.988, 0.287], [9.397, 13.161, 10.555], [11.86, 4.234, 4.276], [4.518, 14.538, 14.031], [2.94, 2.132, 11.338], [14.595, 4.355, 6.39], [6.824, 5.073, 4.149], [1.854, 0.167, 2.462], [10.958, 12.088, 6.094], [8.1, 8.852, 12.117], [5.854, 13.445, 3.283], [5.688, 7.849, 8.991]]}}, "structure_as_vasp_had_left_it": {"cubic_cell_side_angstrom": 14.664, "positions_angstrom": {"Ge": [[5.878, 8.055, 13.269], [1.702, 7.634, 7.869], [6.869, 9.969, 10.055], [11.163, 2.989, 0.414], [5.214, 11.49, 11.132], [12.821, 8.078, 3.212], [6.607, 9.792, 2.332], [12.44, 14.582, 12.553], [1.106, 2.117, 13.204], [10.03, 3.868, 2.492], [3.432, 3.489, 4.004], [4.922, 6.859, 4.182], [13.947, 3.431, 12.179], [1.121, 6.56, 5.574], [6.438, 7.71, 1.006], [14.349, 13.626, 3.475], [3.309, 5.509, 5.385], [9.342, 8.26, 4.129]], "Sb": [[14.65, 14.482, 14.218], [3.417, 12.593, 9.429], [8.349, 11.677, 5.081], [7.849, 3.22, 9.34], [7.655, 6.072, 10.221], [1.007, 2.404, 4.279], [2.257, 6.62, 12.668], [4.929, 11.724, 7.131], [9.574, 6.887, 8.222], [14.651, 9.752, 11.434], [4.423, 4.011, 1.529], [6.533, 13.575, 12.215], [12.448, 9.746, 7.066], [8.771, 14.019, 1.179], [5.259, 11.77, 1.058], [14.438, 11.623, 1.565], [10.1, 5.808, 12.482], [10.115, 0.89, 13.758], [12.947, 1.559, 10.519], [5.383, 9.398, 4.71], [12.589, 4.96, 13.943], [11.881, 12.15, 11.491], [0.709, 5.164, 10.706], [4.715, 0.503, 9.118], [6.53, 1.226, 0.815], [1.744, 3.069, 8.41], [10.763, 9.236, 9.425], [10.336, 3.445, 10.869], [3.862, 5.024, 7.954], [13.328, 7.225, 10.765], [0.611, 14.432, 9.985], [3.979, 10.012, 13.004], [12.757, 1.13, 4.357], [9.194, 10.457, 2.6], [0.561, 10.094, 5.309], [3.275, 12.97, 4.787], [5.09, 1.813, 5.266], [7.754, 11.901, 14.21], [7.598, 2.039, 12.809], [2.9, 0.806, 6.81], [8.54, 6.332, 2.352], [11.553, 4.803, 8.659], [11.912, 9.515, 14.036], [11.5, 7.409, 5.469], [9.541, 3.576, 6.947], [10.015, 0.11, 4.482], [4.016, 6.862, 1.681], [2.627, 8.73, 10.749], [7.79, 8.986, 6.175], [8.772, 11.201, 8.561], [10.419, 0.828, 7.308], [14.128, 4.023, 2.207]], "Se": [[13.885, 7.555, 8.231], [13.001, 1.04, 6.966], [2.232, 9.95, 7.352], [11.42, 7.705, 1.272], [12.989, 1.677, 1.342], [8.61, 2.178, 3.444], [5.821, 3.492, 7.146], [12.938, 10.462, 3.397], [11.922, 11.907, 0.304], [0.404, 12.716, 5.673]], "Te": [[2.442, 10.631, 3.093], [0.003, 8.894, 14.148], [6.789, 13.894, 7.61], [4.924, 5.666, 12.483], [13.331, 12.531, 9.079], [1.411, 12.939, 12.284], [8.117, 4.537, 14.087], [0.554, 6.945, 2.946], [1.816, 3.997, 0.281], [9.399, 13.173, 10.551], [11.872, 4.222, 4.282], [4.513, 14.546, 14.035], [2.946, 2.125, 11.336], [14.596, 4.351, 6.398], [6.83, 5.074, 4.152], [1.861, 0.162, 2.465], [10.967, 12.093, 6.093], [8.111, 8.859, 12.109], [5.854, 13.458, 3.293], [5.69, 7.852, 8.978]]}}, "notes_on_the_results": {"why_null": "Values of youngs_modulus_gpa, bulk_modulus_gpa and shear_modulus_gpa that aren't known to be sound are left out."}, "run_times": ["melt and quench on a learned NEP in LAMMPS, and an anneal on PET-MAD-S 1.6, 6 runs (100 atoms): 967 to 1,305 s each on 4 vCPUs (AMD EPYC).", "r²SCAN+rVV10 relaxation in our DFT code, 6 runs (100 atoms): 62 to 179 s each on 8 vCPUs (AMD EPYC).", "r²SCAN optical spectrum and HSE06 levels in our DFT code, 6 runs (100 atoms): 118 to 520 s each on 16 vCPUs (AMD EPYC, Intel Xeon)."]}